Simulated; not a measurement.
{"formula": "C11H10Cu2I2N2S", "space_group": "P-1", "property": "Bader charges", "method": {"name": "r²SCAN+rVV10, with Bader's analysis of the density", "program": "our DFT code", "known_error": "In our tests on over 100 crystals, our DFT code's and VASP's mean charges of an element differed by 0.01 e in the median, and by about 0.3 e at most, in perchlorates, where our DFT code's match a calculation with all the electrons."}, "notes": ["Sites are numbered by element in the order of the structure's list, and are given only where an element's atoms differ by 0.05 e or more.", "A Bader charge is not an oxidation state: in a salt it's usually smaller, and in an alloy it also counts how the atoms share the space.", "Our own script averages the atoms' charges, and gives any maximum of the density on a bond between two like atoms of a non-metal or metalloid to those atoms.", "The values leave out spin–orbit coupling.", "The remaining notes are on the crystal's structure and ground state.", "r²SCAN binds monovalent Cu in halides too weakly against divalent Cu and the metal, by 0.3 to 0.5 eV for each Cu atom in our tests against measurement. So it makes the real CuCl, CuBr and CuI unstable, and halides with less Cu too stable.", "r²SCAN+rVV10 puts Cu's and Ag's filled d levels too high, so such a compound's gap is typically 0.6 to 1.1 eV too narrow, and can close."], "values": {"mean_charges_e": {"N": -1.32, "H": 0.09, "Cu": 0.49, "C": 0.16, "S": 0.04, "I": -0.5}, "charges_of_unlike_sites_e": {"C1": 0.53, "C2": 0.52, "C3": -0.02, "C4": 0.53, "C5": 0.0, "C6": -0.03, "C7": -0.01, "C8": 0.01, "C9": 0.53, "C10": -0.18, "C11": -0.11}, "mean_basin_volumes_Å3": {"N": 13.0, "H": 6.5, "Cu": 14.5, "C": 10.4, "S": 18.0, "I": 48.1}}, "structure": {"cell": {"a": 7.62, "b": 8.358, "c": 11.757, "alpha": 93.45, "beta": 91.34, "gamma": 109.84}, "sites": [["N", "2i", 0.1274, 0.4238, 0.3769], ["N", "2i", 0.2003, 0.22, 0.1219], ["H", "2i", 0.0173, 0.297, 0.0259], ["H", "2i", 0.0209, 0.1927, 0.4487], ["H", "2i", 0.0929, 0.888, 0.2863], ["H", "2i", 0.1167, 0.3822, 0.7706], ["H", "2i", 0.2057, 0.6509, 0.2997], ["H", "2i", 0.2273, 0.1561, 0.7989], ["H", "2i", 0.2631, 0.9471, 0.9321], ["H", "2i", 0.3068, 0.856, 0.6078], ["H", "2i", 0.4131, 0.0735, 0.3179], ["H", "2i", 0.4937, 0.0875, 0.1757], ["Cu", "2i", 0.3916, 0.4476, 0.4122], ["Cu", "2i", 0.4302, 0.4095, 0.0804], ["C", "2i", 0.0155, 0.715, 0.5991], ["C", "2i", 0.0283, 0.2005, 0.0805], ["C", "2i", 0.0704, 0.9719, 0.2251], ["C", "2i", 0.0872, 0.541, 0.3181], ["C", "2i", 0.092, 0.4769, 0.7199], ["C", "2i", 0.1064, 0.0512, 0.8212], ["C", "2i", 0.1275, 0.9344, 0.8945], ["C", "2i", 0.1994, 0.7423, 0.6319], ["C", "2i", 0.2212, 0.1073, 0.1936], ["C", "2i", 0.239, 0.6212, 0.6943], ["C", "2i", 0.4156, 0.1348, 0.2383], ["S", "2i", 0.4671, 0.6352, 0.7374], ["I", "2i", 0.3738, 0.6939, 0.0658], ["I", "2i", 0.3974, 0.2275, 0.563]], "relaxed_in": "r²SCAN+rVV10", "starting_structure": "a measured one from the Crystallography Open Database"}, "ground_state": {"method": "r²SCAN+rVV10", "program": "our DFT code", "energy_above_hull_meV_per_atom": 224, "magnetic_order": "none"}, "run_times": {"this_property": ["Our DFT code, r²SCAN+rVV10 single point with Bader charges (56 atoms, 60 k-points): 55 s on 16 vCPUs (AMD EPYC)."]}}